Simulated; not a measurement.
{"material": "amorphous Al₀.₆Y₀.₄O₁.₅ on GaN", "family": "amorphous insulators on GaN and silicon carbide", "design": {"channel": "GaN", "host": "Al", "guest": "Y", "share": 0.4, "nitrogen": 0}, "what": "one cell of amorphous Al₀.₆Y₀.₄O₁.₅", "formula": "Al26Y18O66", "method": "Quenched from the melt with the learned potential PET-MAD, which also gave the vibrations, and relaxed with its cell in r²SCAN (our DFT code). The gap with vibrations is from one snapshot, so its difference from the gap at rest is noisy. A gap is at Γ. It passes over one filled level for every 20 anions, and up to as many empty ones that are spread over fewer than ten atoms. The optical permittivity is from r²SCAN in VASP.", "check_against_measurements": {"summary": "Barriers for holes were compared with 18 photoemission values from three groups, mostly of simple oxides on GaN. A change of insulator within one group's values was 0.63 eV off, against 1.03 eV for predicting no change, but among the metal oxides alone it was hardly better than predicting no change. Barriers for electrons failed the same check (1.6 eV off, no better than no change), and oxynitrides, the interface's own dipole and the other properties are unchecked.", "properties": {"barrier for holes": {"bar": "missed, with an error in a change of 0.63 eV, where 0.5 was allowed and predicting no change gives 1.03", "least_change_taken_as_resolved": "0.65 eV"}}, "failed": {"barrier for electrons": "an error in a change of 1.63 eV, against a bar of 0.50 and 1.60 for predicting no change"}}, "known_limit": "Against 12 measured cases on GaN and SiC, ten of this method's conduction edges were within about 0.8 eV, as often high as low. MgO's was about 3 eV too low, and that of an oxide of Al and Ti 1.5 eV too high. So a change in the barrier for electrons between insulators was no better than predicting none.", "caveats": ["By our own rule, a cell is partly crystallised if its cations' strongest Bragg peak is over half a perfect crystal's. Glassy ones have 0.15 to 0.4 of it, and some lie between.", "The hybrid's gaps of these glasses can miss those of real films by about 2 eV either way. Silica's is 9.9 eV against a measured 8.9 (Afanas'ev and Stesmans, 2000), and MgO's barriers on GaN are 2.3 eV for holes and 0.1 for electrons, against a measured 1.2 and 2.8 (Supardan and colleagues, 2019)."], "quench_ps": 13.8, "partly_crystallised": false, "density_g_cm3": 3.8, "optical_permittivity_zz": 3.083, "gap_ev": {"r2scan": 4.523, "hse06": 5.554, "dielectric_dependent_pbe0": 6.981, "dielectric_dependent_pbe0_with_vibrations": 6.759}, "cations": {"Al": {"anions_around": 4.385, "median_bond_angstrom": 1.782}, "Y": {"anions_around": 6.222, "median_bond_angstrom": 2.301}}, "largest_force_left_ev_angstrom": 0.032, "structure_from_learned_potential": {"lattice_angstrom": [[11.342, 0.0, 0.0], [0.0, 11.342, 0.0], [0.0, 0.0, 11.342]], "sites_fractional": [["Y", 0.4786, 0.4217, 0.1452], ["O", 0.6214, 0.2048, 0.5213], ["O", 0.5015, 0.6137, 0.1855], ["Al", 0.3319, 0.7512, 0.6426], ["Al", 0.2147, 0.2795, 0.2611], ["Y", 0.8429, 0.5164, 0.6778], ["O", 0.7698, 0.0869, 0.3674], ["Al", 0.2683, 0.8574, 0.8866], ["Al", 0.0461, 0.2774, 0.0675], ["O", 0.7948, 0.4659, 0.8693], ["Al", 0.8571, 0.6787, 0.1018], ["O", 0.9534, 0.6346, 0.9908], ["Y", 0.1338, 0.5854, 0.0026], ["Al", 0.4884, 0.3756, 0.8528], ["Al", 0.3031, 0.2719, 0.6836], ["Al", 0.5363, 0.121, 0.77], ["O", 0.6131, 0.9173, 0.2396], ["Y", 0.9731, 0.9808, 0.5121], ["Al", 0.6266, 0.5506, 0.5386], ["O", 0.2212, 0.0023, 0.9235], ["O", 0.2111, 0.4175, 0.6289], ["O", 0.9022, 0.1156, 0.6364], ["O", 0.0773, 0.388, 0.9514], ["Al", 0.161, 0.1866, 0.4693], ["O", 0.8323, 0.3556, 0.2787], ["O", 0.9979, 0.175, 0.4248], ["Al", 0.0786, 0.6797, 0.5413], ["O", 0.3823, 0.8138, 0.5138], ["O", 0.5811, 0.3817, 0.3022], ["O", 0.9933, 0.0063, 0.9393], ["O", 0.4658, 0.0377, 0.4101], ["O", 0.6742, 0.4162, 0.0916], ["O", 0.1779, 0.2478, 0.7744], ["Y", 0.6463, 0.005, 0.4854], ["Y", 0.3551, 0.0086, 0.5832], ["Y", 0.3494, 0.1447, 0.9774], ["O", 0.2189, 0.5196, 0.8397], ["O", 0.0006, 0.898, 0.7074], ["O", 0.59, 0.639, 0.4206], ["O", 0.4147, 0.634, 0.709], ["Al", 0.7773, 0.3048, 0.1373], ["O", 0.7121, 0.6493, 0.0538], ["O", 0.3441, 0.506, 0.4248], ["O", 0.1541, 0.9262, 0.1428], ["Y", 0.5532, 0.7793, 0.0734], ["Al", 0.1307, 0.3949, 0.7993], ["O", 0.5431, 0.423, 0.5652], ["O", 0.7178, 0.0992, 0.8181], ["Y", 0.7, 0.5302, 0.2938], ["O", 0.3616, 0.307, 0.2449], ["Al", 0.6962, 0.515, 0.9735], ["O", 0.7222, 0.1619, 0.0967], ["O", 0.8985, 0.3375, 0.0505], ["Al", 0.9234, 0.3784, 0.8959], ["O", 0.815, 0.7795, 0.8], ["O", 0.3655, 0.8268, 0.0084], ["Y", 0.0593, 0.0861, 0.7703], ["O", 0.7637, 0.4881, 0.487], ["O", 0.6966, 0.9342, 0.0012], ["O", 0.1525, 0.7586, 0.9137], ["O", 0.1512, 0.0625, 0.5706], ["O", 0.6582, 0.6083, 0.6788], ["O", 0.4341, 0.3207, 0.9832], ["Al", 0.6269, 0.3136, 0.6307], ["O", 0.966, 0.9668, 0.3117], ["O", 0.99, 0.4358, 0.7551], ["O", 0.1201, 0.625, 0.195], ["O", 0.8719, 0.617, 0.2435], ["O", 0.1847, 0.1336, 0.3143], ["Al", 0.4694, 0.9743, 0.2696], ["Al", 0.5491, 0.6317, 0.7863], ["Al", 0.2963, 0.5284, 0.7084], ["Y", 0.0098, 0.4868, 0.2851], ["O", 0.8984, 0.8267, 0.1221], ["O", 0.9445, 0.672, 0.6191], ["Al", 0.1025, 0.0408, 0.0424], ["Y", 0.7936, 0.9895, 0.1906], ["O", 0.3836, 0.1457, 0.7421], ["Al", 0.2072, 0.4641, 0.4807], ["O", 0.5794, 0.2755, 0.7729], ["Al", 0.8225, 0.191, 0.7424], ["O", 0.5542, 0.0018, 0.6667], ["O", 0.5581, 0.5122, 0.891], ["O", 0.3144, 0.8698, 0.7383], ["Al", 0.3073, 0.9055, 0.1296], ["Y", 0.6674, 0.8939, 0.8027], ["O", 0.0825, 0.5524, 0.4509], ["Al", 0.0322, 0.1034, 0.2873], ["O", 0.3116, 0.2171, 0.5335], ["O", 0.5249, 0.0769, 0.9195], ["Y", 0.4148, 0.6778, 0.3623], ["O", 0.7794, 0.3174, 0.655], ["O", 0.1636, 0.3369, 0.4035], ["O", 0.2128, 0.653, 0.6211], ["O", 0.1727, 0.1833, 0.0473], ["Y", 0.9711, 0.8218, 0.9097], ["O", 0.0684, 0.8043, 0.4519], ["O", 0.9275, 0.228, 0.8457], ["O", 0.5604, 0.7562, 0.8731], ["Al", 0.671, 0.0853, 0.9725], ["Y", 0.0501, 0.7982, 0.2572], ["Al", 0.8819, 0.8054, 0.6645], ["O", 0.3858, 0.3954, 0.7427], ["O", 0.394, 0.0372, 0.1435], ["O", 0.9877, 0.1329, 0.1438], ["Y", 0.8142, 0.2543, 0.4476], ["O", 0.1094, 0.3596, 0.1833], ["O", 0.7904, 0.8894, 0.5713], ["O", 0.3814, 0.8403, 0.2505], ["Y", 0.457, 0.3106, 0.4208]]}, "structure_after_r2scan": {"lattice_angstrom": [[11.638, 0.216, -0.154], [0.216, 11.247, -0.194], [-0.154, -0.194, 11.22]], "sites_fractional": [["Y", 0.4862, 0.4072, 0.1532], ["O", 0.6127, 0.2082, 0.5281], ["O", 0.5006, 0.5984, 0.1921], ["Al", 0.3116, 0.7472, 0.6451], ["Al", 0.2285, 0.2583, 0.2428], ["Y", 0.8331, 0.54, 0.6932], ["O", 0.7701, 0.0899, 0.3702], ["Al", 0.2573, 0.8442, 0.8915], ["Al", 0.0598, 0.2833, 0.069], ["O", 0.7894, 0.4641, 0.8767], ["Al", 0.8466, 0.6804, 0.0969], ["O", 0.9386, 0.6459, 0.9781], ["Y", 0.1175, 0.5991, 0.9915], ["Al", 0.482, 0.378, 0.8543], ["Al", 0.3048, 0.2589, 0.695], ["Al", 0.5464, 0.1226, 0.7744], ["O", 0.6175, 0.9027, 0.2144], ["Y", 0.9679, 0.9873, 0.4997], ["Al", 0.6178, 0.5601, 0.5473], ["O", 0.2566, 0.9863, 0.9662], ["O", 0.2012, 0.4133, 0.6263], ["O", 0.8949, 0.135, 0.6174], ["O", 0.0774, 0.3842, 0.9488], ["Al", 0.1727, 0.1806, 0.4659], ["O", 0.8304, 0.3584, 0.2856], ["O", 0.0055, 0.1919, 0.4172], ["Al", 0.0696, 0.673, 0.5321], ["O", 0.3637, 0.8054, 0.5183], ["O", 0.5779, 0.3827, 0.3195], ["O", 0.034, 0.0156, 0.9279], ["O", 0.4794, 0.0062, 0.4153], ["O", 0.6762, 0.4151, 0.0964], ["O", 0.1748, 0.2446, 0.7706], ["Y", 0.6526, 0.0155, 0.495], ["Y", 0.3647, 0.9974, 0.5884], ["Y", 0.376, 0.1362, 0.9875], ["O", 0.2072, 0.5193, 0.838], ["O", 0.9868, 0.9119, 0.6995], ["O", 0.5786, 0.6464, 0.428], ["O", 0.3957, 0.6335, 0.7202], ["Al", 0.79, 0.3108, 0.1376], ["O", 0.703, 0.6535, 0.0481], ["O", 0.3385, 0.5089, 0.4322], ["O", 0.161, 0.926, 0.1523], ["Y", 0.5308, 0.7534, 0.0852], ["Al", 0.1227, 0.3952, 0.7917], ["O", 0.5376, 0.4358, 0.5743], ["O", 0.7206, 0.1097, 0.7967], ["Y", 0.6953, 0.5305, 0.3052], ["O", 0.3736, 0.2886, 0.2387], ["Al", 0.6879, 0.5125, 0.9771], ["O", 0.7434, 0.1671, 0.0921], ["O", 0.9105, 0.3529, 0.0614], ["Al", 0.9228, 0.3823, 0.8994], ["O", 0.8146, 0.7765, 0.7811], ["O", 0.3478, 0.785, 0.0105], ["Y", 0.0531, 0.0926, 0.7548], ["O", 0.7549, 0.5031, 0.4993], ["O", 0.7639, 0.9495, 0.9717], ["O", 0.1292, 0.771, 0.9095], ["O", 0.147, 0.0626, 0.5665], ["O", 0.6407, 0.625, 0.69], ["O", 0.4402, 0.3175, 0.9832], ["Al", 0.6213, 0.3226, 0.6348], ["O", 0.9665, 0.9808, 0.2999], ["O", 0.98, 0.4396, 0.7578], ["O", 0.1014, 0.6266, 0.1855], ["O", 0.8531, 0.6094, 0.2335], ["O", 0.1885, 0.1211, 0.3116], ["Al", 0.4806, 0.9561, 0.2672], ["Al", 0.5311, 0.6368, 0.7939], ["Al", 0.2849, 0.5242, 0.7088], ["Y", 0.9984, 0.4883, 0.2701], ["O", 0.8947, 0.8255, 0.1297], ["O", 0.9428, 0.6712, 0.6111], ["Al", 0.1267, 0.0465, 0.0491], ["Y", 0.7891, 0.9873, 0.1916], ["O", 0.3905, 0.1416, 0.768], ["Al", 0.205, 0.4582, 0.4762], ["O", 0.5749, 0.2801, 0.7741], ["Al", 0.8194, 0.2045, 0.7335], ["O", 0.5533, 0.995, 0.6714], ["O", 0.55, 0.5149, 0.8944], ["O", 0.2968, 0.8694, 0.7436], ["Al", 0.3089, 0.9022, 0.1178], ["Y", 0.6614, 0.8839, 0.8095], ["O", 0.0785, 0.541, 0.4402], ["Al", 0.0374, 0.1123, 0.2813], ["O", 0.3234, 0.1957, 0.5471], ["O", 0.5575, 0.0704, 0.9245], ["Y", 0.408, 0.6747, 0.3663], ["O", 0.7696, 0.3329, 0.6573], ["O", 0.2071, 0.3204, 0.4017], ["O", 0.2002, 0.6486, 0.6184], ["O", 0.2011, 0.1894, 0.0695], ["Y", 0.9491, 0.8456, 0.914], ["O", 0.0585, 0.8004, 0.4464], ["O", 0.9207, 0.2301, 0.8451], ["O", 0.5496, 0.7641, 0.8827], ["Al", 0.7071, 0.0945, 0.9561], ["Y", 0.0535, 0.8068, 0.2508], ["Al", 0.8823, 0.8117, 0.6508], ["O", 0.3767, 0.3917, 0.7442], ["O", 0.4075, 0.0225, 0.1443], ["O", 0.0097, 0.1419, 0.1319], ["Y", 0.8177, 0.2592, 0.454], ["O", 0.117, 0.359, 0.1945], ["O", 0.7988, 0.8922, 0.5477], ["O", 0.3923, 0.8278, 0.2398], ["Y", 0.4424, 0.3222, 0.4281]]}, "run_times": ["r²SCAN and HSE06 on the channel's crystal in our DFT code (4 atoms): 11 s on 16 vCPUs (Intel Xeon).", "melt, quench and vibrations of the glass with PET-MAD, 6 runs (110 atoms): 780 to 2,327 s each on 4 vCPUs (AMD EPYC, Intel Xeon).", "r²SCAN relaxation of the glass in our DFT code, 6 runs (110 atoms): 88 to 298 s each on 16 vCPUs (AMD EPYC, Intel Xeon).", "levels of the glass in our DFT code, once with HSE06 and twice with dielectric-dependent PBE0, 6 runs (110 atoms): 151 to 569 s each on 16 vCPUs (AMD EPYC).", "melt and quench of the insulator on the channel with PET-MAD, 10 runs (297 atoms): 624 to 1,749 s each on 16 vCPUs (AMD EPYC, Intel Xeon).", "r²SCAN relaxation of the stack in our DFT code, 10 runs (387 atoms): 371 to 1,001 s each on 16 vCPUs (AMD EPYC, Intel Xeon)."]}